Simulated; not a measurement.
{"formula": "Ac(OH)2Cl", "space_group": "Pnma", "property": "refractive index and optical absorption", "method": {"name": "r²SCAN by independent particles, moved to HSE06's gap, without excitons, local fields, phonons or spin–orbit coupling", "program": "dft", "known_error": "In our tests on 54 crystals with direct gaps over 1.2 eV, it missed the refractive index measured below the gap by 3% on average, while Abbe numbers were about a quarter too high, and absorption near the edge was often only half the measured."}, "notes": ["The onsets share the error of HSE06's gap. In our tests on 19 crystals other than halides to which it gave over 6 eV, HSE06 missed the measured gap, mostly an edge of absorption, by 0.65 eV on average, and was usually too narrow.", "The remaining notes are on the crystal's structure and ground state.", "The gap in r²SCAN is typically 20 to 30% too narrow, by our tests."], "caution": "Some of these results are doubtful; see the notes after them.", "structure": {"cell": {"a": 12.902, "b": 4.153, "c": 6.496}, "sites": [["Ac", "4c", 0.0699, 0.25, 0.2458], ["O", "4c", 0.0406, 0.25, 0.6387], ["O", "4c", 0.4162, 0.25, 0.4986], ["H", "4c", 0.1074, 0.25, 0.7063], ["H", "4c", 0.349, 0.25, 0.4332], ["Cl", "4c", 0.2746, 0.25, 0.9464]], "relaxed_in": "r²SCAN", "starting_structure": "a guess, made by putting other elements into another crystal's structure, and relaxing or resizing it with learned potentials"}, "values": {"refractive_index_at_long_wavelengths": 1.77, "electronic_permittivity": 3.15, "refractive_index_at_589_nm": 1.8, "refractive_index_at_589_nm_by_polarisation": {"along a": 1.8, "along b": 1.8, "along c": 1.79}, "birefringence_at_long_wavelengths": 0.013, "birefringence_at_589_nm": 0.014, "abbe_number": 54, "onset_of_direct_absorption_at_1_per_μm_eV": 6.49, "onset_above_band_gap_eV": 0.07, "onset_of_direct_absorption_at_10_per_μm_eV": 7.56, "direct_absorption_at_589_nm_per_μm": 0, "efficiency_of_an_ideal_solar_cell_0.5_μm_thick_by_direct_absorption_percent": 0.0}, "ground_state": {"method": "r²SCAN", "program": "dft", "energy_above_hull_meV_per_atom": 0, "magnetic_order": "none"}, "notes_on_the_results": {"notes": ["Every transition is moved up by 0.84 eV, which makes the least direct gap 6.43 eV, as in HSE06. That is also its band gap.", "The transition across r²SCAN's least direct gap, at Γ, is allowed: its Kane energy 2|p|²/m is 3.25 eV, as a mean over polarisations (0.00 along a, 9.8 along b and 0.00 along c). Another strong transition lies only 0.11 eV higher, and isn't counted.", "Some polarisation reaches 1 per μm at 6.44 eV, and at 7.14 eV all of them do, a spread of 0.70 eV. By axis, it is first reached at 7.14 eV along a, 6.44 eV along b and 6.54 eV along c.", "Up to 13 eV, the mean ε₂, smoothed by 0.1 eV, has a peak of 5.7 at 9.2 eV.", "Spin–orbit coupling, which is left out, narrows the least direct gap by 0.09 eV, and may move the onsets by as much."]}, "run_times": {"this_property": ["HSE06 single point with band energies (24 atoms, 20 k-points, bands at 5 k-points): 43 s on 32 vCPUs (Intel Xeon).", "r²SCAN single point with independent-particle optics, 2 runs (24 atoms, 60 k-points): 63 s (1 k-point for the optics, 99 empty bands) and 12 min (127 empty bands, k·p interpolation between the k-points) on 4 vCPUs (Intel Xeon).", "Together these used 74 vCPU-minutes."]}}